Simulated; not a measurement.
{"formula": "C8H12O8Si", "space_group": "P-42_1c", "property": "electric field gradients and quadrupole couplings", "method": {"name": "r²SCAN+rVV10", "program": "dft", "known_error": "In our tests on 74 crystals, 83 quadrupole couplings of various elements lay typically 10% from the measured ones, and within 25% four times in five, though small ones can be far off."}, "notes": ["The gradients are for atoms at rest. Vzz is the tensor's principal value of largest size. A coupling is the size of eQVzz/h, for the isotope's tabulated quadrupole moment Q (Stone, IAEA, INDC(NDS)-0833, 2021). A site's number counts its element's sites in the structure's order.", "Our tests had no ²H. Where water or a CH₃, NH₃ or NH₄ group turns, a measured coupling is an average, and can be far smaller.", "The remaining notes are on the crystal's structure and ground state.", "In a crystal of molecules, the gap in r²SCAN+rVV10 was typically 35 to 45% narrower than by G₀W₀ in our tests."], "values": {"sites": {"H1": {"Vzz_1e21_V_per_m2": 2.78, "asymmetry": 0.03, "isotope": "2H", "quadrupole_coupling_size_MHz": 0.192, "highest_NQR_line_MHz": 0.146}, "H2": {"Vzz_1e21_V_per_m2": 2.77, "asymmetry": 0.04, "isotope": "2H", "quadrupole_coupling_size_MHz": 0.191, "highest_NQR_line_MHz": 0.145}, "H3": {"Vzz_1e21_V_per_m2": 2.77, "asymmetry": 0.03, "isotope": "2H", "quadrupole_coupling_size_MHz": 0.192, "highest_NQR_line_MHz": 0.145}, "Si": {"Vzz_1e21_V_per_m2": 0.78, "asymmetry": 0.0}, "C1": {"Vzz_1e21_V_per_m2": 1.22, "asymmetry": 0.63}, "C2": {"Vzz_1e21_V_per_m2": -4.39, "asymmetry": 0.68}, "O1": {"Vzz_1e21_V_per_m2": 13.0, "asymmetry": 0.14, "Vzz_axis": "at right angles to c", "isotope": "17O", "quadrupole_coupling_size_MHz": 8.07, "highest_NQR_line_MHz": 2.41}, "O2": {"Vzz_1e21_V_per_m2": -15.1, "asymmetry": 0.1, "Vzz_axis": "at 89° to its shortest bond (to C)", "isotope": "17O", "quadrupole_coupling_size_MHz": 9.35, "highest_NQR_line_MHz": 2.8}}}, "structure": {"cell": {"a": 7.034, "c": 11.098}, "sites": [["H", "8e", 0.0679, 0.2147, 0.3482], ["H", "8e", 0.087, 0.6521, 0.2501], ["H", "8e", 0.1211, 0.1531, 0.7003], ["Si", "2a", 0, 0, 0], ["C", "8e", 0.0782, 0.7492, 0.3264], ["C", "8e", 0.1716, 0.6761, 0.9343], ["O", "8e", 0.0849, 0.8433, 0.9048], ["O", "8e", 0.1224, 0.681, 0.5373]], "relaxed_in": "r²SCAN+rVV10", "starting_structure": "a measured one from the Crystallography Open Database"}, "ground_state": {"method": "r²SCAN+rVV10", "program": "dft", "energy_above_hull_meV_per_atom": 179, "magnetic_order": "none"}, "notes_on_the_results": {"notes": ["By Löwdin's projections, O1's p orbital along the axis of Vzz holds 1.41 electrons, and the two across it 1.77 each on average; O2's p orbital along the axis of Vzz holds 1.82 electrons, and the two across it 1.47 each on average. These counts move charge from anions to cations, so they compare only between sites with like neighbours, and to about 0.03 electron. In our tests such counts followed large changes of a gradient, but not always those of about 10%.", "The remaining notes are on the crystal's structure and ground state.", "Its volume ends 8% smaller than in the measured structure from which it began. The calculation leaves out thermal and zero-point expansion."]}, "run_times": {"this_property": ["r²SCAN+rVV10 single point with electric field gradients (58 atoms, 72 k-points): 13 s on 16 vCPUs (AMD EPYC).", "r²SCAN+rVV10 single point (58 atoms, 72 k-points): 32 s on 16 vCPUs (Intel Xeon).", "Together these used 12 vCPU-minutes."]}}